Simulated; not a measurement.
{"formula": "C11H12ClO4P", "space_group": "P-1", "property": "electric field gradients and quadrupole couplings", "method": {"name": "r²SCAN+rVV10", "program": "dft", "known_error": "In our tests on 74 crystals, 83 quadrupole couplings of various elements lay typically 10% from the measured ones, and within 25% four times in five, though small ones can be far off."}, "notes": ["The gradients are for atoms at rest. Vzz is the tensor's principal value of largest size. A coupling is the size of eQVzz/h, for the isotope's tabulated quadrupole moment Q (Stone, IAEA, INDC(NDS)-0833, 2021). A site's number counts its element's sites in the structure's order.", "Our tests had no ²H. Where water or a CH₃, NH₃ or NH₄ group turns, a measured coupling is an average, and can be far smaller.", "The remaining notes are on the crystal's structure and ground state.", "In a crystal of molecules, the gap in r²SCAN+rVV10 was typically 35 to 45% narrower than by G₀W₀ in our tests."], "caution": "Some of these results are doubtful; see the notes after them.", "structure": {"cell": {"a": 7.172, "b": 7.74, "c": 10.895, "alpha": 80.62, "beta": 71.45, "gamma": 87.9}, "sites": [["C", "2i", 0.0384, 0.1345, 0.24], ["C", "2i", 0.0627, 0.681, 0.1007], ["C", "2i", 0.064, 0.495, 0.1507], ["C", "2i", 0.1041, 0.2345, 0.8947], ["C", "2i", 0.1186, 0.5942, 0.804], ["C", "2i", 0.1318, 0.7731, 0.7591], ["C", "2i", 0.2009, 0.6719, 0.4272], ["C", "2i", 0.2209, 0.2197, 0.1959], ["C", "2i", 0.2324, 0.3991, 0.1521], ["C", "2i", 0.2973, 0.3271, 0.8299], ["C", "2i", 0.3044, 0.2248, 0.477], ["H", "2i", 0.0277, -0.0059, 0.2734], ["H", "2i", 0.1083, 0.0966, 0.9322], ["H", "2i", 0.1511, 0.6305, 0.3515], ["H", "2i", 0.1187, 0.602, 0.5235], ["H", "2i", 0.1835, 0.8127, 0.4252], ["H", "2i", 0.1749, 0.2541, 0.4467], ["H", "2i", 0.2736, 0.8394, 0.7283], ["H", "2i", 0.352, 0.1467, 0.198], ["H", "2i", 0.3741, 0.4662, 0.1175], ["H", "2i", 0.394, 0.2928, 0.8902], ["H", "2i", 0.3312, 0.0846, 0.4861], ["H", "2i", 0.4307, 0.2971, 0.4055], ["P", "2i", 0.4215, 0.2435, 0.6764], ["O", "2i", 0.289, 0.5141, 0.8097], ["O", "2i", 0.2635, 0.2824, 0.603], ["O", "2i", 0.4034, 0.6257, 0.4071], ["O", "2i", 0.4807, 0.0599, 0.7001], ["Cl", "2i", 0.2863, 0.7935, 0.0309]], "relaxed_in": "r²SCAN+rVV10", "starting_structure": "a measured one from the Crystallography Open Database"}, "values": {"sites": {"C1": {"Vzz_1e21_V_per_m2": 3.15, "asymmetry": 0.14}, "C2": {"Vzz_1e21_V_per_m2": -3.37, "asymmetry": 0.88}, "C3": {"Vzz_1e21_V_per_m2": 1.45, "asymmetry": 0.9}, "C4": {"Vzz_1e21_V_per_m2": 1.68, "asymmetry": 0.9}, "C5": {"Vzz_1e21_V_per_m2": -3.61, "asymmetry": 0.32}, "C6": {"Vzz_1e21_V_per_m2": 2.43, "asymmetry": 0.32}, "C7": {"Vzz_1e21_V_per_m2": 5.24, "asymmetry": 0.02}, "C8": {"Vzz_1e21_V_per_m2": 2.79, "asymmetry": 0.11}, "C9": {"Vzz_1e21_V_per_m2": 2.79, "asymmetry": 0.28}, "C10": {"Vzz_1e21_V_per_m2": 3.95, "asymmetry": 0.23}, "C11": {"Vzz_1e21_V_per_m2": 5.44, "asymmetry": 0.03}, "H1": {"Vzz_1e21_V_per_m2": 2.87, "asymmetry": 0.05, "isotope": "2H", "quadrupole_coupling_size_MHz": 0.198, "highest_NQR_line_MHz": 0.151}, "H2": {"Vzz_1e21_V_per_m2": 2.89, "asymmetry": 0.09, "isotope": "2H", "quadrupole_coupling_size_MHz": 0.2, "highest_NQR_line_MHz": 0.154}, "H3": {"Vzz_1e21_V_per_m2": 2.71, "asymmetry": 0.09, "isotope": "2H", "quadrupole_coupling_size_MHz": 0.187, "highest_NQR_line_MHz": 0.144}, "H4": {"Vzz_1e21_V_per_m2": 2.75, "asymmetry": 0.1, "isotope": "2H", "quadrupole_coupling_size_MHz": 0.19, "highest_NQR_line_MHz": 0.147}, "H5": {"Vzz_1e21_V_per_m2": 2.72, "asymmetry": 0.1, "isotope": "2H", "quadrupole_coupling_size_MHz": 0.188, "highest_NQR_line_MHz": 0.145}, "H6": {"Vzz_1e21_V_per_m2": 2.83, "asymmetry": 0.09, "isotope": "2H", "quadrupole_coupling_size_MHz": 0.195, "highest_NQR_line_MHz": 0.151}, "H7": {"Vzz_1e21_V_per_m2": 2.73, "asymmetry": 0.07, "isotope": "2H", "quadrupole_coupling_size_MHz": 0.189, "highest_NQR_line_MHz": 0.145}, "H8": {"Vzz_1e21_V_per_m2": 2.78, "asymmetry": 0.06, "isotope": "2H", "quadrupole_coupling_size_MHz": 0.192, "highest_NQR_line_MHz": 0.147}, "H9": {"Vzz_1e21_V_per_m2": 2.88, "asymmetry": 0.06, "isotope": "2H", "quadrupole_coupling_size_MHz": 0.199, "highest_NQR_line_MHz": 0.152}, "H10": {"Vzz_1e21_V_per_m2": 2.58, "asymmetry": 0.08, "isotope": "2H", "quadrupole_coupling_size_MHz": 0.178, "highest_NQR_line_MHz": 0.137}, "H11": {"Vzz_1e21_V_per_m2": 2.72, "asymmetry": 0.08, "isotope": "2H", "quadrupole_coupling_size_MHz": 0.188, "highest_NQR_line_MHz": 0.145}, "H12": {"Vzz_1e21_V_per_m2": 2.71, "asymmetry": 0.09, "isotope": "2H", "quadrupole_coupling_size_MHz": 0.187, "highest_NQR_line_MHz": 0.144}, "P": {"Vzz_1e21_V_per_m2": -5.18, "asymmetry": 0.73}, "O1": {"Vzz_1e21_V_per_m2": 18.1, "asymmetry": 0.72, "isotope": "17O", "quadrupole_coupling_size_MHz": 11.2, "highest_NQR_line_MHz": 3.11}, "O2": {"Vzz_1e21_V_per_m2": 15.3, "asymmetry": 0.7, "isotope": "17O", "quadrupole_coupling_size_MHz": 9.49, "highest_NQR_line_MHz": 2.64}, "O3": {"Vzz_1e21_V_per_m2": 16.1, "asymmetry": 0.48, "isotope": "17O", "quadrupole_coupling_size_MHz": 9.96, "highest_NQR_line_MHz": 2.87}, "O4": {"Vzz_1e21_V_per_m2": 6.32, "asymmetry": 0.12, "isotope": "17O", "quadrupole_coupling_size_MHz": 3.91, "highest_NQR_line_MHz": 1.17}, "Cl": {"Vzz_1e21_V_per_m2": 34.9, "asymmetry": 0.11, "Vzz_axis": "towards a neighbouring C", "isotope": "35Cl", "quadrupole_coupling_size_MHz": 69.0, "highest_NQR_line_MHz": 34.6}}}, "ground_state": {"method": "r²SCAN+rVV10", "program": "dft", "energy_above_hull_meV_per_atom": 237, "magnetic_order": "none"}, "notes_on_the_results": {"notes": ["By Löwdin's projections, Cl's p orbital along the axis of Vzz holds 1.28 electrons, and the two across it 1.93 each on average. These counts move charge from anions to cations, so they compare only between sites with like neighbours, and to about 0.03 electron. In our tests such counts followed large changes of a gradient, but not always those of about 10%.", "Where the asymmetry is near 1, Vzz's sign and axis say little.", "The remaining notes are on the crystal's structure and ground state.", "The crystal's relaxation moved far from the starting structure.", "Its volume ends 7% smaller than in the measured structure from which it began. The calculation leaves out thermal and zero-point expansion."]}, "run_times": {"this_property": ["r²SCAN+rVV10 single point with electric field gradients (58 atoms, 84 k-points): 27 s on 16 vCPUs (AMD EPYC).", "r²SCAN+rVV10 single point (58 atoms, 84 k-points): 41 s on 16 vCPUs (AMD EPYC).", "Together these used 18 vCPU-minutes."]}}